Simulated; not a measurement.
{"material": "amorphous Ge₃₆In₅Se₅₉", "nominal_atomic_percent": {"Ge": 36.0, "In": 5.0, "Se": 59.0}, "how_its_cells_were_made": "A learned potential (a NEP) cooled 6 melts of about 100 atoms (starting temperature 1200 K) at 0.7 K/ps, under 0.3 GPa, and another, PET-MAD, annealed them. VASP, in r²SCAN+rVV10 without spin, then relaxed each glass's atoms and volume at 0 K. The melts were cooled under a load, which was chosen to bring six trial glasses near their measured densities. So fast a quench leaves more disorder than a real glass has, and the composition may really crystallise or unmix.", "cell": "Number 5 of 6. One cell's values scatter about the glass's.", "atoms_in_the_cell": {"Ge": 36, "In": 4, "Se": 59}, "structure": {"method": "A learned potential's quench, last relaxed in r²SCAN+rVV10 by our DFT code.", "cubic_cell_side_angstrom": 14.002, "positions_angstrom": {"Ge": [[13.22, 12.23, 1.82], [2.64, 1.26, 9.88], [12.96, 10.06, 13.15], [10.02, 4.6, 7.2], [2.14, 6.84, 8.0], [4.36, 5.54, 2.96], [11.91, 5.08, 1.56], [4.93, 12.73, 8.74], [5.9, 2.15, 10.94], [2.75, 13.5, 2.84], [7.13, 4.89, 4.61], [6.93, 7.63, 11.5], [12.86, 4.01, 13.46], [12.68, 7.57, 1.56], [13.81, 13.44, 5.33], [13.29, 1.0, 8.52], [10.86, 12.67, 7.39], [9.81, 5.47, 11.28], [5.58, 2.12, 2.96], [11.29, 6.73, 6.68], [9.82, 12.27, 13.06], [2.58, 11.28, 13.47], [4.71, 7.51, 13.98], [3.96, 9.29, 7.69], [10.5, 1.81, 0.52], [5.73, 12.74, 0.87], [8.01, 12.53, 2.05], [0.58, 6.25, 4.01], [7.21, 10.56, 12.19], [7.27, 4.96, 11.68], [5.96, 8.68, 4.42], [7.61, 2.59, 5.6], [2.15, 4.98, 0.25], [13.83, 1.9, 2.11], [8.41, 11.03, 5.31], [9.0, 7.43, 5.99]], "In": [[5.36, 1.59, 6.95], [13.02, 4.8, 9.32], [1.43, 7.71, 11.71], [12.3, 10.16, 5.36]], "Se": [[7.87, 5.7, 7.25], [7.09, 2.86, 12.87], [12.34, 5.7, 11.8], [11.47, 13.64, 5.31], [0.97, 7.02, 0.25], [3.18, 2.59, 8.05], [12.41, 7.29, 8.6], [8.6, 10.67, 0.4], [12.23, 12.37, 13.14], [13.94, 9.71, 11.05], [0.82, 1.29, 4.32], [9.76, 4.0, 1.22], [6.29, 4.36, 2.11], [8.52, 12.79, 6.9], [0.63, 10.17, 0.88], [11.32, 8.5, 13.8], [1.06, 13.74, 1.0], [8.8, 0.38, 13.59], [1.44, 5.37, 6.28], [4.98, 5.92, 5.22], [1.09, 3.35, 12.97], [5.72, 12.55, 12.52], [4.89, 13.08, 6.45], [0.37, 1.31, 10.61], [9.99, 2.72, 5.81], [4.46, 0.89, 1.23], [7.03, 7.67, 0.05], [3.96, 7.77, 2.23], [10.11, 10.24, 3.92], [7.68, 1.26, 3.56], [0.63, 13.3, 7.51], [1.62, 5.64, 10.04], [13.44, 3.05, 7.37], [2.48, 4.15, 2.46], [11.69, 10.53, 7.83], [0.45, 11.35, 4.35], [12.45, 7.55, 4.75], [12.9, 4.33, 3.61], [3.75, 1.95, 11.86], [9.13, 11.6, 10.95], [11.59, 0.75, 2.31], [9.23, 7.69, 10.65], [3.91, 11.26, 1.61], [11.81, 2.07, 12.59], [4.09, 2.4, 4.68], [4.19, 5.36, 13.11], [5.44, 10.46, 9.2], [4.52, 7.08, 8.33], [6.63, 0.42, 9.38], [11.17, 0.13, 9.22], [3.89, 9.68, 5.39], [6.3, 4.07, 9.64], [6.61, 11.35, 3.81], [8.66, 6.56, 3.78], [3.68, 9.05, 12.45], [7.52, 9.19, 6.64], [2.94, 12.9, 9.94], [10.38, 3.85, 9.42], [1.59, 9.16, 8.16]]}}, "density": {"method": "The volume that VASP's r²SCAN+rVV10 gave after the learned potential's quench.", "known_error": "It was about 4% under the measured density in 32 chalcogenide glasses and films.", "g_per_cm3": 4.68}, "thermal_conductivity": {"method": "Calculated by the harmonic theory of Allen and Feldman, in r²SCAN+rVV10 without spin, by our plane-wave PAW DFT code. That relaxed the cell's atoms again at its volume, to 0.003 eV/Å, and found its force constants by perturbation theory, at 300 eV and Γ. They were interpolated to 4×4×4 wavevectors, with the long-ranged forces of the Born charges. A mode's diffusivity sums its couplings to the others by the heat flux, and we gave that sum's delta function a Gaussian's standard deviation of 0.41 meV, which is four spacings of the lower half of the modes. The modes have Bose–Einstein statistics, and the structure is frozen at every temperature. Anharmonicity, the long free paths of sound waves, any electrons' heat and a film's interfaces are left out.", "known_error": "It usually reads low, and it failed its check on changes. For about 35 chalcogenide glasses and films at room temperature, it gave a median of about 0.75 of the measured value, and 0.6 to 1.15 for eight in ten. Most bulk selenides read about 0.7, as did Ge₂Sb₂Te₅, the best-measured film, while one laboratory's films and two Te-rich glasses mostly read high. It followed the changes among bulk Ge–Ga–Se glasses, but among like tellurides it did worse than assuming none. Other temperatures are unchecked, and many such glasses soften or crystallise below 600 K.", "at_300_k_w_per_m_k": 0.182, "along_x_y_and_z_at_300_k_w_per_m_k": [0.199, 0.197, 0.151], "by_temperature_w_per_m_k": {"100 K": 0.161, "150 K": 0.173, "200 K": 0.178, "250 K": 0.181, "300 K": 0.182, "400 K": 0.184, "500 K": 0.185, "600 K": 0.185}}, "dielectric_response": {"method": "Perturbation theory in r²SCAN+rVV10 by our DFT code, on one shifted k-point, with the ions' part from the harmonic modes at Γ. One soft mode can dominate that part in a cell.", "known_error": "These weren't checked against measurements, and defect levels in a quenched cell's gap can inflate them. In 99 chalcogenide cells the electronic constant was a median 6% above that of a method in VASP, and the static one 9%.", "electronic_dielectric_constant": 8.41, "static_dielectric_constant": 16.5, "mean_born_charges_e": {"Ge": 2.33, "In": 3.09, "Se": -1.63}}, "run_times": ["r²SCAN+rVV10 relaxation, perturbation theory with a field and Allen–Feldman sums in our DFT code (99 atoms): 930 s on 16 vCPUs (AMD EPYC)."]}